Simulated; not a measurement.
{"formula": "CaIr6In6", "space_group": "Immm", "property": "Bader charges", "method": {"name": "r²SCAN, with Bader's analysis of the density", "program": "our DFT code", "known_error": "In our tests on over 100 crystals, our DFT code's and VASP's mean charges of an element differed by 0.01 e in the median, and by about 0.3 e at most, in perchlorates, where our DFT code's match a calculation with all the electrons."}, "notes": ["Sites are numbered by element in the order of the structure's list, and are given only where an element's atoms differ by 0.05 e or more.", "A Bader charge is not an oxidation state: in a salt it's usually smaller, and in an alloy it also counts how the atoms share the space.", "Our own script averages the atoms' charges, and gives any maximum of the density on a bond between two like atoms of a non-metal or metalloid to those atoms.", "Electrons between the atoms, as in an electride, count as an atom's unless the density has a maximum there.", "The values leave out spin–orbit coupling."], "structure": {"cell": {"a": 5.591, "b": 8.945, "c": 9.646}, "sites": [["Ca", "2a", 0, 0, 0], ["Ir", "4h", 0, 0.2571, 0.5], ["Ir", "8k", 0.25, 0.25, 0.25], ["In", "4g", 0, 0.3368, 0], ["In", "4i", 0, 0, 0.3393], ["In", "4j", 0.5, 0, 0.1738]], "relaxed_in": "r²SCAN", "starting_structure": "a calculated one from the Alexandria database"}, "values": {"mean_charges_e": {"Ca": 1.4, "Ir": -0.85, "In": 0.61}, "charges_of_unlike_sites_e": {"In1": 0.53, "In2": 0.69, "In3": 0.62}, "mean_basin_volumes_Å3": {"Ca": 13.5, "Ir": 20.6, "In": 17.3}}, "ground_state": {"method": "r²SCAN", "program": "our DFT code", "energy_above_hull_meV_per_atom": 65, "magnetic_order": "none"}, "run_times": {"this_property": ["Our DFT code, r²SCAN single point with Bader charges (13 atoms, 360 k-points): 18 s on 16 vCPUs (Intel Xeon)."]}}